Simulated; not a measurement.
{"material": "amorphous As₄₀Ge₁₉Se₄₁", "family": "infrared chalcogenide glasses", "design": {"base": "Se", "second": "Ge", "second_percent": 19, "third": "As", "third_percent": 40, "fourth": null, "fourth_percent": 0}, "nominal_atomic_percent": {"As": 40.0, "Ge": 19.0, "Se": 41.0}, "method": "One cell of this glass, which learned potentials quenched from the melt and DFT then relaxed. One cell's values scatter about the glass's. The melts were cooled under a load, which was chosen to bring six trial glasses near their measured densities. So fast a quench leaves more disorder than a real glass has, and the composition may really crystallise or unmix. VASP then calculated the cells in r²SCAN+rVV10 at one k-point, without spin. A cell counts as relaxed if no force is over 0.15 eV/Å. A learned potential proposes how the ions follow a strain or a field, and directions in which it slides are pinned. That can leave one cell's modulus a fifth too high. The moduli are Voigt's averages, an upper bound. Neighbours are counted within 0.4 Å of the sum of their covalent radii but not across four-membered rings, and their means are over the atoms. The mean bond length averages each kind of bond's median. The formation energy is from the elements' crystals and molecules, whose runs had their own cutoff and k-meshes, with no correction. The electrons' responses are plain r²SCAN's. The spectrum is of independent electrons on a finer mesh, with the empty bands raised by HSE06's shift. Tauc's line is fitted where α is 100,000 to 400,000 per cm. The index is at 1550 nm, from that spectrum alone. The index leaves out the defects' absorption, below the Tauc gap or under 0.25 eV in r²SCAN. A nearly gapless cell's index can be a fifth from the others'.", "check_against_measurements": {"summary": "Against measurements on chalcogenide films and glasses, this method's mean error, and its root-mean-square error in a change, were: density 3% low and 4% (32 cases, and 1 with no value); Young's modulus 14% low and 20% (32 cases); index 7% high and 11% (18 cases); dielectric constant κ 4% high and 24% (8 cases, and 2 with no value); Tauc gap 22% low and 29% (27 cases). Over amorphous materials of all sorts, they were 1% high and 2% for 50 bond lengths, and 1% high and 13% for 53 coordination numbers. Between like materials the Tauc gap did no better than predicting no change. There were too few cases to judge dielectric constant κ. No formation energy or thermal conductivity was compared.", "properties": {"density": {"bar": "met", "least_change_taken_as_resolved": "10%"}, "Young's modulus": {"bar": "missed, with an error in a change of 20%, against a bar of 13% and 44% for predicting no change", "least_change_taken_as_resolved": "22%"}, "refractive index": {"bar": "missed, with an error in a change of 11%, against a bar of 3.5% and 22% for predicting no change", "least_change_taken_as_resolved": "13%"}, "mean bond length": {"bar": "missed, with an error in a change of 2.7% among films, against a bar of 2% and 22% for predicting no change", "least_change_taken_as_resolved": "4%"}, "mean coordination number": {"bar": "missed, with an error in a change of 13% (15% among films), against a bar of 10% and 69% for predicting no change", "least_change_taken_as_resolved": "17%"}}, "failed": {"Tauc gap, between like materials": "an error in a change of 29%, against a bar of 9% and 24% for predicting no change"}}, "atoms_in_the_cell": {"As": 40, "Ge": 19, "Se": 41}, "density_g_per_cm3": 4.475, "youngs_modulus_gpa": 19.742, "mean_coordination": 2.78, "mean_bond_length_angstrom": 2.436, "formation_energy_ev_per_atom": -0.068, "bulk_modulus_gpa": 16.07, "shear_modulus_gpa": 7.621, "failures": [], "structure_from_the_learned_potential": {"cubic_cell_side_angstrom": 14.124, "positions_angstrom": {"As": [[9.812, 3.264, 2.753], [12.418, 9.901, 0.239], [13.163, 6.382, 1.975], [11.604, 4.536, 13.889], [6.239, 1.597, 10.531], [4.549, 6.945, 0.568], [8.235, 0.608, 9.378], [8.14, 12.878, 11.017], [6.622, 11.548, 9.6], [4.717, 0.269, 9.06], [13.401, 12.488, 6.572], [0.961, 1.155, 1.88], [10.731, 13.404, 2.299], [3.153, 4.75, 5.225], [12.23, 2.936, 12.121], [0.439, 13.389, 0.324], [10.097, 10.045, 6.061], [10.639, 1.359, 6.072], [8.175, 2.705, 1.004], [12.418, 6.888, 5.629], [11.924, 2.902, 1.593], [12.18, 4.43, 10.11], [2.758, 12.523, 0.805], [3.392, 0.702, 1.458], [0.644, 13.683, 3.712], [13.771, 11.066, 8.651], [7.024, 8.173, 10.539], [11.518, 0.758, 0.437], [6.758, 14.095, 2.013], [0.493, 4.969, 9.809], [6.213, 13.874, 12.243], [3.047, 7.009, 12.671], [13.619, 7.766, 14.114], [8.721, 13.08, 0.847], [4.644, 12.565, 10.77], [12.699, 9.789, 11.889], [6.696, 13.399, 7.896], [2.097, 11.766, 3.064], [9.209, 1.011, 13.676], [10.71, 11.28, 11.585]], "Ge": [[9.138, 8.106, 13.475], [2.464, 7.161, 1.917], [1.23, 0.875, 12.759], [9.81, 1.019, 3.759], [2.253, 8.351, 9.538], [13.927, 12.657, 10.496], [5.72, 6.485, 5.051], [6.881, 5.738, 11.08], [12.484, 10.439, 5.62], [4.384, 4.968, 8.59], [6.799, 9.767, 5.013], [13.77, 2.673, 7.217], [9.149, 4.406, 13.708], [13.856, 7.81, 3.809], [4.246, 12.343, 4.121], [2.056, 0.98, 5.138], [9.42, 8.182, 9.899], [4.613, 5.279, 12.01], [8.772, 6.934, 6.414]], "Se": [[11.703, 13.375, 11.01], [7.254, 8.636, 7.091], [0.551, 11.174, 12.152], [7.842, 5.147, 5.315], [3.444, 7.1, 7.881], [4.541, 4.564, 0.163], [4.364, 3.398, 6.835], [8.694, 11.181, 4.513], [8.004, 6.324, 0.397], [1.431, 8.989, 0.724], [13.164, 10.055, 3.405], [6.459, 8.191, 3.333], [0.156, 7.334, 10.199], [1.981, 10.503, 8.387], [1.392, 1.069, 7.431], [4.774, 4.793, 3.477], [12.215, 2.312, 8.968], [7.411, 9.445, 12.516], [3.549, 3.793, 10.495], [6.733, 5.139, 8.789], [8.559, 4.076, 11.437], [1.087, 5.251, 1.544], [4.86, 10.846, 5.892], [0.383, 3.114, 12.856], [10.681, 7.404, 11.808], [0.444, 4.895, 7.364], [5.886, 11.883, 2.432], [10.31, 7.942, 4.74], [3.596, 8.97, 11.406], [10.142, 10.417, 9.359], [1.657, 3.122, 4.19], [2.097, 7.777, 4.209], [10.209, 9.36, 1.017], [7.525, 0.595, 4.203], [10.103, 6.487, 8.339], [11.163, 13.293, 7.073], [12.639, 2.3, 5.157], [3.497, 1.411, 13.292], [13.108, 8.614, 7.079], [4.364, 0.388, 5.149], [1.354, 0.303, 10.473]]}}, "structure_relaxed_by_dft": {"cubic_cell_side_angstrom": 14.138, "positions_angstrom": {"As": [[9.885, 3.239, 2.708], [12.362, 9.964, 0.298], [12.993, 6.411, 1.984], [11.599, 4.557, 13.836], [6.218, 1.559, 9.913], [4.459, 6.854, 0.662], [8.205, 0.406, 8.852], [8.25, 13.017, 10.827], [6.65, 11.412, 9.782], [4.616, 14.021, 8.847], [13.576, 12.458, 6.636], [0.949, 1.172, 1.852], [10.802, 13.4, 2.156], [3.319, 4.758, 5.219], [12.286, 2.967, 12.059], [0.398, 13.402, 0.279], [10.088, 10.129, 6.19], [10.797, 1.363, 6.014], [8.211, 2.691, 0.997], [12.329, 6.876, 5.694], [11.973, 2.899, 1.502], [12.218, 4.468, 10.049], [2.7, 12.511, 0.821], [3.36, 0.673, 1.476], [0.648, 13.782, 3.758], [13.849, 11.037, 8.724], [6.965, 8.27, 10.673], [11.537, 0.781, 0.308], [6.799, 14.134, 2.09], [0.519, 5.001, 9.708], [6.378, 0.095, 11.969], [2.989, 6.963, 12.748], [13.543, 7.812, 0.032], [8.702, 13.088, 0.829], [4.749, 12.616, 10.926], [12.632, 9.792, 11.954], [6.618, 12.918, 7.757], [2.039, 11.822, 3.118], [9.192, 0.991, 13.62], [10.674, 11.386, 11.676]], "Ge": [[9.089, 8.126, 13.59], [2.329, 7.07, 1.934], [1.274, 0.846, 12.729], [9.925, 0.983, 3.691], [2.272, 8.334, 9.596], [13.993, 12.608, 10.575], [5.784, 6.546, 5.048], [6.836, 5.812, 11.208], [12.494, 10.454, 5.699], [4.413, 4.986, 8.611], [6.809, 9.833, 5.056], [13.836, 2.775, 7.116], [9.139, 4.385, 13.668], [13.762, 7.771, 3.855], [4.222, 12.35, 4.129], [2.133, 1.052, 5.133], [9.358, 8.288, 10.001], [4.57, 5.239, 12.076], [8.736, 7.008, 6.543]], "Se": [[11.783, 13.393, 11.058], [7.189, 8.71, 7.162], [0.584, 11.047, 12.186], [7.883, 5.186, 5.433], [3.369, 7.071, 7.881], [4.418, 4.453, 0.184], [4.492, 3.397, 6.859], [8.695, 11.305, 4.656], [7.981, 6.27, 0.433], [1.37, 8.98, 0.795], [13.115, 10.034, 3.46], [6.616, 8.239, 3.357], [0.183, 7.336, 10.257], [2.047, 10.487, 8.445], [1.473, 1.224, 7.41], [4.929, 4.834, 3.457], [12.32, 2.341, 8.892], [7.401, 9.527, 12.666], [3.569, 3.766, 10.481], [6.719, 5.364, 8.852], [8.436, 4.034, 11.439], [0.874, 5.225, 1.529], [4.71, 10.715, 5.812], [0.432, 3.1, 12.805], [10.619, 7.45, 11.899], [0.423, 5.028, 7.243], [5.928, 11.901, 2.509], [10.226, 8.044, 4.84], [3.625, 8.912, 11.481], [10.144, 10.506, 9.439], [1.8, 3.172, 4.116], [1.987, 7.671, 4.242], [10.2, 9.306, 1.156], [7.653, 0.606, 4.254], [10.069, 6.575, 8.465], [11.421, 13.433, 7.231], [12.748, 2.322, 5.043], [3.536, 1.362, 13.302], [13.002, 8.591, 7.171], [4.417, 0.367, 5.157], [1.401, 0.238, 10.449]]}}, "run_times": ["melt and quench on a learned NEP in LAMMPS, and an anneal on PET-MAD-S 1.6, 6 runs (100 atoms): 709 to 776 s each on 4 vCPUs (Intel Xeon).", "r²SCAN+rVV10 relaxation in VASP, 6 runs (100 atoms): 490 to 795 s each on 16 vCPUs (AMD EPYC, Intel Xeon).", "r²SCAN response to a field in VASP, 3 runs (100 atoms): 1,829 to 3,075 s each on 16 vCPUs (AMD EPYC).", "r²SCAN+rVV10 force constants in VASP, 3 runs (100 atoms): 627 to 755 s each on 16 vCPUs (AMD EPYC, Intel Xeon).", "r²SCAN+rVV10 elastic constants in VASP, 6 runs (100 atoms): 682 to 1,736 s each on 16 vCPUs (AMD EPYC, Intel Xeon).", "HSE06 levels in VASP, 4 runs (100 atoms): 254 to 1,642 s each on 16 vCPUs (AMD EPYC).", "r²SCAN optical spectrum in VASP, 4 runs (100 atoms): 360 to 737 s each on 16 vCPUs (AMD EPYC, Intel Xeon).", "r²SCAN response to a field in VASP, with no result: 88 s on 16 vCPUs (Intel Xeon)."]}